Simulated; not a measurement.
{"formula": "Sc2RuAu", "space_group": "P4/mmm", "property": "plasma frequency and Fermi velocity", "method": {"name": "r²SCAN", "program": "The DFT code and BoltzTraP2 26.3.1", "known_error": "In our tests on 28 metals, its plasma frequencies missed the measured ones by 13% in the median and were mostly too high, most of all in the magnets Fe and FeSn, at 1.7 and 2.6 times the measured."}, "notes": ["BoltzTraP2 interpolated the bands from 256 irreducible k-points. The sums over the Fermi surface are at 300 K, without spin–orbit coupling. The plasma frequency is Drude's, unscreened. All electrons are taken to have one mean free path λ, which isn't calculated. Correlations that make electrons heavier are left out."], "values": {"plasma_frequency_eV": 5.54, "rms_fermi_velocity_1e5_m_per_s": 6.35, "resistivity_times_mean_free_path_1e-16_ohm_m2": 11.3, "lowest_plasma_frequency_eV": 4.65, "highest_plasma_frequency_eV": 6.98, "resistivity_times_mean_free_path_along_best_axis_1e-16_ohm_m2": 7.62, "resistivity_times_mean_free_path_along_worst_axis_1e-16_ohm_m2": 14.9}, "structure": {"cell": {"a": 3.27, "c": 6.651}, "sites": [["Sc", "2g", 0, 0, 0.2302], ["Ru", "1c", 0.5, 0.5, 0], ["Au", "1d", 0.5, 0.5, 0.5]], "relaxed_in": "r²SCAN", "starting_structure": "a calculated one from the Alexandria database"}, "ground_state": {"method": "r²SCAN", "program": "dft", "energy_above_hull_meV_per_atom": 0, "magnetic_order": "none"}, "notes_on_the_results": {"notes": ["The plasma frequency is 4.65 eV in the ab plane and 6.98 along c, with a root mean square of 5.54. On their own k-mesh, these sums have 0.52 states per eV and atom at the Fermi level.", "The resistivity times λ is 14.9 × 10⁻¹⁶ Ω m² in the ab plane and 7.62 along c, with a harmonic mean of 11.3."]}, "run_times": {"this_property": ["r²SCAN single point with band energies, 3 runs (4 atoms, 576 k-points): from 10 s (bands at 108 k-points) to 12 s (bands at 320 k-points) on 4 vCPUs (AMD EPYC), summing to 34 s.", "BoltzTraP2, band interpolation and Boltzmann transport, 2 runs (4 atoms, 3 bands): 7 s (256 irreducible k-points) and 9 s (108 irreducible k-points) on 4 vCPUs (AMD EPYC).", "Together these used 3.3 vCPU-minutes."]}}